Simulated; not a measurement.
{"formula": "SrCuSF", "space_group": "P4/nmm", "property": "point defect", "of": {"defect": "Sr vacancy"}, "method": {"name": "HSE06 supercell at one k-point, with the atoms held where r²SCAN left them after a search in PBEsol, and corrected for its size", "program": "VASP 6.6.1, with our DFT code for the band gap and the permittivities, and pydefect 0.10.1 for the correction", "known_error": "This sort of defect wasn't checked systematically, but donors' levels deeper than 0.1 eV were 0.3 eV from measured ones on average, and anion vacancies' 0.5 eV."}, "notes": ["Charges from +2 to −2 were calculated, in a supercell of 64 atoms whose images lie 11.1 Å apart. There, at one mean-value k-point, away from Γ, VASP relaxed 13 defect structures with PBEsol, and then, with r²SCAN, the best at each charge that the defect held. A relaxation stops, often at its first step in the second functional, once it is predicted to gain under 4 meV more in the first or 8 meV in the second, and that gain is counted. One that runs out of steps may have up to 50 meV left. The size correction (after Kumagai and Oba) uses a static permittivity of 10.9 to 13.3 by axis.", "At a charge of 0 or above, the vacancy's holes can bond the anions around it in many ways. So further starting structures brought those anions together, or moved one towards the empty site. The most promising new structures, if any, were also relaxed in r²SCAN, and count where it finds them clearly lower. A still lower one isn't ruled out.", "The remaining notes are on the crystal's structure and ground state.", "r²SCAN puts Cu's and Ag's filled d levels too high, so such a compound's gap is typically 0.6 to 1.1 eV too narrow, and can close."], "caution": "Some of these results are doubtful; see the notes after them.", "structure": {"origin_choice": 2, "cell": {"a": 3.935, "c": 8.664}, "sites": [["Sr", "2c", 0.25, 0.25, 0.3308], ["Cu", "2a", 0.75, 0.25, 0], ["S", "2c", 0.25, 0.25, 0.8396], ["F", "2b", 0.75, 0.25, 0.5]], "relaxed_in": "r²SCAN", "starting_structure": "a calculated one from the Materials Project"}, "values": {"host_band_gap_eV": 2.87, "stable_charges": null, "transition_levels": [{"charges": "0/-1", "above_valence_band_eV": null, "below_conduction_band_eV": null}, {"charges": "-1/-2", "above_valence_band_eV": null, "below_conduction_band_eV": null}]}, "ground_state": {"method": "r²SCAN", "program": "our DFT code", "energy_above_hull_meV_per_atom": 0, "magnetic_order": "none"}, "notes_on_the_results": {"notes": ["VASP then ran HSE06 on two of the defect's structures and on the perfect cell, with the atoms held. Those are the states that were stable in r²SCAN or might become so, and the hybrid hasn't tested any other charge. The valence-band top is the perfect cell's highest level, moved by r²SCAN's step from its k-point to the true top, and the gap of 2.9 eV is HSE06's by our DFT code.", "As the Fermi level rises through the gap, the defect's charge seems to go from 0 to −1, then −2. (0/−1) isn't settled: at a charge of 0, a further hole may well be held like the one before it, but this method can't show by how much. (−1/−2) isn't settled: at a charge of −1, no state was found that holds its hole, but with a calculated band mass of 1.6 free-electron masses that would be bound too tightly for a hydrogen-like model. It isn't known whether the defect can turn positive.", "Counting from the valence-band top, the study from r²SCAN's energies, in the same gap, has (0/−1) not settled; (−1/−2) not settled. Not all of that study's levels are settled.", "At a charge of −2, its 4 nearest F (at first 2.45 Å away) move about 0.2 Å outwards.", "In HSE06 some of the charge is in a band at a charge of −1, so that state is left out.", "These further numbers aren't settled. A state at a charge of −1 isn't counted, since some of the charge is in a band. If it is counted, then by HSE06's own states, at −1 and −2, (−1/−2) lies 0.47 eV above the valence-band top. The energy of so spread a hole depends on the cell. At its one k-point, the perfect crystal's highest filled level lies 0.06 eV below the valence-band top, and the hole gains up to 0.12 eV by exchange with itself.", "HSE06 often makes so wide a gap too narrow, by a few tenths of an eV or, in the widest, by over 2 eV, so levels may lie further from one edge or both than is given, and one just inside the true gap may be missed."]}, "run_times": {"this_property": ["Our DFT code, r²SCAN single point (8 atoms, 64 k-points): 7 s on 4 vCPUs (AMD EPYC).", "Our DFT code, HSE06 single point (8 atoms, 64 k-points): 14 s on 16 vCPUs (AMD EPYC).", "Our DFT code, r²SCAN single point with band energies (8 atoms, 128 k-points, bands at 4 k-points): 9 s on 4 vCPUs (AMD EPYC).", "Our DFT code, r²SCAN DFPT Γ-point phonons, permittivity and Born charges with their ground state (8 atoms, 100 k-points, further k-points of its own for the field's response): 30 s on 16 vCPUs (AMD EPYC).", "pydefect, finite-size charge corrections, 8 runs: 2 to 3 s each on 4 vCPUs, summing to 17 s.", "Its runs, timed or not, include those on the perfect crystal, and the semilocal search for the defect's structures."]}}